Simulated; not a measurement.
{"formula": "RuBiSb", "space_group": "P2_1/c", "property": "electric field gradients and quadrupole couplings", "method": {"name": "r²SCAN", "program": "dft", "known_error": "In our tests on 74 crystals, 83 quadrupole couplings of various elements lay typically 10% from the measured ones, and within 25% four times in five, though small ones can be far off."}, "notes": ["The gradients are for atoms at rest. Vzz is the tensor's principal value of largest size. A coupling is the size of eQVzz/h, for the isotope's tabulated quadrupole moment Q (Stone, IAEA, INDC(NDS)-0833, 2021, and for Bi arXiv:2503.19488). The gradients are calculated with harder PAW data than usual, which can change the gradients at elements other than Bi by about a tenth.", "Spin–orbit coupling is left out, which can move the gradients at and beside Bi and Sb. In our tests it moved some heavy elements' by next to nothing, and Bi's in Bi₂Se₃ by over half.", "The remaining notes are on the crystal's structure and ground state.", "The ground state's two gaps alone don't show whether spin–orbit coupling has inverted the bands.", "Without spin–orbit coupling, the gap in r²SCAN of a compound of Pb, Bi or Po can be far wider than the real one, as it is in PbTe and Bi₂Te₃."], "caution": "Some of these results are doubtful; see the notes after them.", "structure": {"cell": {"a": 6.55, "b": 6.838, "c": 6.922, "beta": 118.2}, "sites": [["Ru", "4e", 0.2414, 0.0061, 0.4929], ["Bi", "4e", 0.3403, 0.6416, 0.6773], ["Sb", "4e", 0.1553, 0.145, 0.8075]], "relaxed_in": "r²SCAN", "starting_structure": "a calculated one from the Alexandria database"}, "values": {"sites": {"Ru": {"Vzz_1e21_V_per_m2": 13.4, "asymmetry": 0.69, "isotope": "101Ru", "quadrupole_coupling_size_MHz": 149, "highest_NQR_line_MHz": 41.6}, "Bi": {"Vzz_1e21_V_per_m2": -57.1, "asymmetry": 0.81, "Vzz_axis": "at 16° to its shortest bond (to Ru)", "isotope": "209Bi", "quadrupole_coupling_size_MHz": 583, "highest_NQR_line_MHz": 91.7}, "Sb": {"Vzz_1e21_V_per_m2": -25.2, "asymmetry": 0.39, "isotope": "121Sb", "quadrupole_coupling_size_MHz": 331, "highest_NQR_line_MHz": 96.5}}}, "ground_state": {"method": "r²SCAN", "program": "dft", "energy_above_hull_meV_per_atom": 42, "magnetic_order": "none"}, "notes_on_the_results": {"notes": ["By Löwdin's projections, Bi's p orbital along the axis of Vzz holds 1.19 electrons, and the two across it 0.97 each on average. These counts move charge from anions to cations, so they compare only between sites with like neighbours, and to about 0.03 electron. In our tests such counts followed large changes of a gradient, but not always those of about 10%.", "Where the asymmetry is near 1, Vzz's sign and axis say little."]}, "run_times": {"this_property": ["r²SCAN single point with electric field gradients, 2 runs (12 atoms, 800 eV cutoff): 34 s (336 k-points) and 78 s (720 k-points) on 16 vCPUs (AMD EPYC).", "r²SCAN single point (12 atoms, 336 k-points): 25 s on 16 vCPUs (AMD EPYC).", "Together these used 37 vCPU-minutes."]}}